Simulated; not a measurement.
{"material": "amorphous Ge₅₀Se₃₁Te₁₉", "nominal_atomic_percent": {"Ge": 50.0, "Se": 31.0, "Te": 19.0}, "how_its_cells_were_made": "A learned potential (a NEP) cooled 6 melts of about 100 atoms (starting temperature 1200 K) at 0.7 K/ps, under 0.3 GPa, and another, PET-MAD, annealed them. VASP, in r²SCAN+rVV10 without spin, then relaxed each glass's atoms and volume at 0 K. The melts were cooled under a load, which was chosen to bring six trial glasses near their measured densities. So fast a quench leaves more disorder than a real glass has, and the composition may really crystallise or unmix.", "cell": "Number 1 of 6. One cell's values scatter about the glass's.", "atoms_in_the_cell": {"Ge": 50, "Se": 31, "Te": 19}, "structure": {"method": "A learned potential's quench, last relaxed in r²SCAN+rVV10 by our DFT code.", "cubic_cell_side_angstrom": 14.018, "positions_angstrom": {"Ge": [[4.55, 6.12, 11.89], [10.95, 11.83, 1.06], [2.44, 0.61, 6.76], [9.91, 13.96, 1.75], [6.03, 3.16, 1.8], [0.15, 4.01, 6.18], [10.37, 10.19, 9.34], [12.84, 0.25, 11.49], [9.74, 13.49, 5.63], [4.65, 0.27, 5.61], [7.23, 0.15, 6.06], [11.08, 8.43, 1.97], [6.73, 6.86, 9.07], [6.51, 11.5, 3.32], [6.83, 4.18, 7.53], [13.6, 4.57, 10.51], [2.28, 7.23, 12.46], [0.19, 1.91, 2.75], [11.26, 2.97, 7.89], [2.29, 9.51, 2.68], [6.66, 13.88, 12.72], [10.91, 11.49, 12.58], [1.98, 12.51, 8.08], [1.84, 12.21, 12.61], [5.28, 9.86, 11.1], [7.3, 13.64, 8.64], [1.57, 2.67, 13.03], [8.93, 12.91, 11.59], [1.79, 5.56, 0.64], [8.13, 6.18, 3.76], [11.24, 6.28, 7.69], [13.36, 5.32, 0.04], [5.97, 9.45, 1.91], [0.66, 9.66, 7.71], [1.44, 6.11, 7.42], [3.31, 8.09, 8.54], [4.54, 3.85, 6.25], [12.36, 11.07, 7.84], [11.15, 6.84, 11.82], [10.7, 0.52, 7.74], [0.41, 12.97, 0.58], [4.38, 10.54, 5.91], [8.8, 8.84, 5.96], [7.3, 7.33, 1.76], [5.47, 2.64, 9.44], [1.22, 5.11, 4.1], [5.13, 3.7, 11.68], [4.88, 10.12, 13.72], [7.36, 2.03, 13.81], [9.69, 4.54, 0.6]], "Se": [[13.13, 11.33, 1.85], [4.41, 12.23, 7.8], [1.83, 4.43, 11.19], [12.82, 7.6, 13.43], [6.95, 11.11, 5.61], [4.05, 2.5, 13.44], [2.88, 9.13, 10.75], [3.16, 5.83, 5.51], [12.73, 0.5, 0.01], [13.45, 2.8, 8.93], [2.1, 3.69, 2.37], [9.94, 4.52, 9.06], [9.74, 1.48, 13.9], [9.2, 0.74, 9.84], [10.05, 9.38, 11.69], [11.77, 3.96, 5.76], [4.3, 5.92, 9.32], [4.42, 8.52, 3.45], [4.57, 2.39, 4.35], [1.79, 0.22, 2.06], [5.64, 8.98, 8.26], [9.36, 7.18, 0.53], [12.2, 3.99, 12.32], [1.22, 11.31, 6.01], [9.48, 10.37, 2.22], [12.69, 13.41, 8.37], [9.46, 8.14, 8.38], [7.54, 3.47, 11.89], [2.64, 9.33, 0.18], [0.62, 1.69, 5.42], [8.07, 2.43, 6.29]], "Te": [[13.07, 7.0, 9.74], [6.72, 7.62, 11.78], [7.89, 11.25, 9.72], [4.52, 12.75, 13.97], [8.47, 3.72, 2.96], [6.77, 6.63, 5.85], [0.7, 7.2, 2.56], [3.0, 2.73, 8.21], [13.25, 11.5, 11.46], [4.04, 12.42, 3.8], [1.54, 0.56, 11.26], [10.46, 7.15, 4.38], [11.95, 4.48, 2.02], [13.84, 7.76, 6.0], [7.37, 13.84, 2.47], [10.89, 11.07, 5.65], [11.19, 0.82, 3.86], [5.33, 0.09, 10.41], [5.45, 5.69, 0.93]]}}, "density": {"method": "The volume that VASP's r²SCAN+rVV10 gave after the learned potential's quench.", "known_error": "It was about 4% under the measured density in 32 chalcogenide glasses and films.", "g_per_cm3": 5.13}, "thermal_conductivity": {"method": "Calculated by the harmonic theory of Allen and Feldman, in r²SCAN+rVV10 without spin, by our plane-wave PAW DFT code. That relaxed the cell's atoms again at its volume, to 0.003 eV/Å, and found its force constants by perturbation theory, at 300 eV and Γ. They were interpolated to 4×4×4 wavevectors. The long-ranged forces of the Born charges are left out in this cell, and the levels there are smeared by 0.05 eV. A mode's diffusivity sums its couplings to the others by the heat flux, and we gave that sum's delta function a Gaussian's standard deviation of 0.38 meV, which is four spacings of the lower half of the modes. The modes have Bose–Einstein statistics, and the structure is frozen at every temperature. Anharmonicity, the long free paths of sound waves, any electrons' heat and a film's interfaces are left out.", "known_error": "It usually reads low, and it failed its check on changes. For about 35 chalcogenide glasses and films at room temperature, it gave a median of about 0.75 of the measured value, and 0.6 to 1.15 for eight in ten. Most bulk selenides read about 0.7, as did Ge₂Sb₂Te₅, the best-measured film, while one laboratory's films and two Te-rich glasses mostly read high. It followed the changes among bulk Ge–Ga–Se glasses, but among like tellurides it did worse than assuming none. Other temperatures are unchecked, and many such glasses soften or crystallise below 600 K.", "at_300_k_w_per_m_k": 0.182, "along_x_y_and_z_at_300_k_w_per_m_k": [0.162, 0.198, 0.187], "by_temperature_w_per_m_k": {"100 K": 0.165, "150 K": 0.175, "200 K": 0.179, "250 K": 0.181, "300 K": 0.182, "400 K": 0.183, "500 K": 0.184, "600 K": 0.184}, "notes_on_the_results": {"cautions": ["Its response to a field was very uneven, or off by over 10% by the program's estimate, so it was run again without the field."]}}, "run_times": ["r²SCAN+rVV10 relaxation, perturbation theory with a field and Allen–Feldman sums in our DFT code (100 atoms): 896 s on 16 vCPUs (AMD EPYC).", "r²SCAN+rVV10 relaxation, perturbation theory and Allen–Feldman sums in our DFT code (100 atoms): 838 s on 16 vCPUs (AMD EPYC)."]}